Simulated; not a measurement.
{"material": "amorphous Si₂₃Ge₁₁Te₆₆", "nominal_atomic_percent": {"Ge": 11.0, "Si": 23.0, "Te": 66.0}, "how_its_cells_were_made": "A learned potential (a NEP) cooled 6 melts of about 100 atoms (starting temperature 1200 K) at 0.7 K/ps, under 0.3 GPa, and another, PET-MAD, annealed them. VASP, in r²SCAN+rVV10 without spin, then relaxed each glass's atoms and volume at 0 K. The melts were cooled under a load, which was chosen to bring six trial glasses near their measured densities. So fast a quench leaves more disorder than a real glass has, and the composition may really crystallise or unmix.", "cell": "Number 4 of 6. One cell's values scatter about the glass's.", "atoms_in_the_cell": {"Ge": 11, "Si": 23, "Te": 66}, "structure": {"method": "A learned potential's quench, last relaxed in r²SCAN+rVV10 by our DFT code.", "cubic_cell_side_angstrom": 15.157, "positions_angstrom": {"Ge": [[11.43, 0.91, 9.14], [6.7, 0.09, 5.26], [12.14, 11.41, 13.88], [14.47, 3.05, 7.23], [15.06, 5.21, 8.4], [8.9, 14.12, 2.18], [0.06, 3.12, 4.87], [13.74, 10.47, 7.83], [12.11, 13.77, 8.39], [11.04, 1.63, 4.73], [9.05, 11.81, 10.59]], "Si": [[9.04, 2.8, 1.57], [3.87, 2.52, 4.29], [8.75, 7.59, 11.2], [0.04, 14.68, 6.15], [1.49, 7.89, 7.55], [1.65, 8.76, 14.27], [5.29, 12.06, 7.55], [6.75, 2.23, 1.47], [4.76, 13.47, 10.38], [13.88, 9.62, 1.45], [14.23, 2.54, 1.47], [4.84, 9.02, 1.25], [0.32, 2.1, 13.73], [3.75, 12.12, 0.03], [5.35, 15.15, 13.6], [0.4, 5.8, 12.3], [8.58, 7.13, 5.15], [11.07, 8.73, 6.49], [14.51, 8.62, 14.51], [13.61, 14.53, 11.7], [8.46, 4.4, 10.99], [0.42, 0.81, 4.24], [5.39, 11.55, 13.63]], "Te": [[9.15, 3.45, 3.98], [1.46, 2.8, 0.71], [14.68, 6.8, 6.34], [13.82, 10.0, 12.47], [11.47, 13.71, 12.78], [6.1, 2.29, 14.17], [6.01, 12.64, 5.24], [13.88, 0.25, 2.48], [2.81, 0.31, 3.66], [5.06, 9.52, 7.75], [0.74, 9.63, 9.18], [4.41, 11.27, 2.27], [14.19, 12.92, 9.75], [9.95, 10.02, 14.32], [2.22, 7.59, 12.07], [9.6, 2.75, 12.55], [6.38, 15.07, 2.54], [5.25, 1.95, 6.34], [10.94, 6.35, 5.63], [1.57, 11.29, 14.29], [9.62, 4.55, 15.04], [7.25, 3.22, 9.12], [2.31, 4.4, 4.87], [6.65, 5.62, 5.83], [6.92, 6.06, 12.12], [2.85, 7.47, 0.93], [13.52, 4.22, 3.23], [11.76, 2.87, 7.28], [4.05, 11.37, 11.49], [7.16, 13.36, 13.55], [13.05, 2.6, 14.37], [4.47, 0.59, 11.32], [0.54, 12.45, 3.29], [8.2, 7.08, 2.64], [13.21, 12.03, 1.02], [3.1, 8.92, 5.85], [8.95, 11.63, 1.74], [10.23, 0.69, 0.79], [12.76, 14.12, 5.9], [11.96, 8.77, 8.83], [3.51, 14.61, 0.08], [14.09, 6.13, 14.38], [5.62, 7.81, 3.32], [9.69, 13.07, 4.36], [7.53, 9.59, 10.32], [13.21, 1.7, 10.85], [10.0, 5.96, 9.73], [0.75, 1.03, 8.06], [6.17, 9.22, 14.24], [12.2, 8.34, 2.81], [5.12, 3.83, 2.53], [13.71, 5.85, 10.57], [1.53, 3.51, 12.0], [12.73, 10.07, 5.05], [3.36, 13.53, 8.29], [2.44, 5.8, 8.71], [0.88, 9.75, 2.83], [10.7, 7.86, 12.7], [6.21, 5.85, 8.52], [1.24, 12.44, 6.02], [9.11, 0.88, 10.27], [9.16, 0.19, 6.23], [7.01, 13.19, 9.18], [0.58, 14.78, 13.07], [8.69, 9.46, 6.12], [10.17, 12.1, 8.08]]}}, "density": {"method": "The volume that VASP's r²SCAN+rVV10 gave after the learned potential's quench.", "known_error": "It was about 4% under the measured density in 32 chalcogenide glasses and films.", "g_per_cm3": 4.7}, "thermal_conductivity": {"method": "Calculated by the harmonic theory of Allen and Feldman, in r²SCAN+rVV10 without spin, by our plane-wave PAW DFT code. That relaxed the cell's atoms again at its volume, to 0.003 eV/Å, and found its force constants by perturbation theory, at 300 eV and Γ. They were interpolated to 4×4×4 wavevectors. The long-ranged forces of the Born charges are left out in this cell, where the filled and empty levels at that k-point, which may be a defect's, lie within 0.5 eV, and the levels there are smeared by 0.05 eV. A mode's diffusivity sums its couplings to the others by the heat flux, and we gave that sum's delta function a Gaussian's standard deviation of 0.32 meV, which is four spacings of the lower half of the modes. The modes have Bose–Einstein statistics, and the structure is frozen at every temperature. Anharmonicity, the long free paths of sound waves, any electrons' heat and a film's interfaces are left out.", "known_error": "It usually reads low, and it failed its check on changes. For about 35 chalcogenide glasses and films at room temperature, it gave a median of about 0.75 of the measured value, and 0.6 to 1.15 for eight in ten. Most bulk selenides read about 0.7, as did Ge₂Sb₂Te₅, the best-measured film, while one laboratory's films and two Te-rich glasses mostly read high. It followed the changes among bulk Ge–Ga–Se glasses, but among like tellurides it did worse than assuming none. Other temperatures are unchecked, and many such glasses soften or crystallise below 600 K.", "at_300_k_w_per_m_k": 0.122, "along_x_y_and_z_at_300_k_w_per_m_k": [0.107, 0.118, 0.14], "by_temperature_w_per_m_k": {"100 K": 0.114, "150 K": 0.118, "200 K": 0.12, "250 K": 0.121, "300 K": 0.122, "400 K": 0.122, "500 K": 0.123, "600 K": 0.123}}, "run_times": ["r²SCAN+rVV10 relaxation, perturbation theory and Allen–Feldman sums in our DFT code (100 atoms): 2,596 s on 16 vCPUs (AMD EPYC)."]}